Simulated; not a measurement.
{"formula": "Ni3Cu", "space_group": "P4/mmm", "property": "phonon spectrum", "method": {"name": "harmonic phonons by finite displacements in r²SCAN", "program": "The DFT code for the forces and phonopy 4.13 for the interpolation, with our own scripts for the force constants and sums", "known_error": "In our tests on crystals that r²SCAN makes magnetic metals, the highest optical frequency at Γ, without any longitudinal shift, was typically 4% from the measured one and at worst 19% (12 crystals), but it gave a stable ferromagnet (hcp Co) a large imaginary mode in two programs."}, "notes": ["The force constants are from frozen waves at 12 distinct wavevectors, on a superlattice that is at least 9 Å across. One 10.5 Å across wasn't run, since it might have passed our limits on one calculation's memory, time or number of runs.", "The electrons are smeared by 0.15 eV, which weakens any anomaly that comes from the Fermi surface.", "On a superlattice under 10 Å across the displacements may be off by 5% or more, since it has few of the long waves on which they rest.", "The sums over the modes are given whether or not the crystal survives to each temperature, and leave out anharmonicity, thermal expansion, the electrons' part and the spins' part.", "The k-points can move a metal's low modes far: in our tests a denser mesh raised one by half in one metal, and made a large imaginary one real in another.", "The spectrum is that of this magnetic state, and weak moments that the real metal lacks could hide an instability.", "An instability that the Fermi surface causes between the calculated wavevectors could be missed, as could a weak one to a uniform strain.", "The Debye temperature is that of a Debye spectrum with the same mean frequency, and can lie far from the usual one, which rests on the sound waves.", "The dispersion's lines are in the reciprocal axes of the conventional cell, and run from Γ up to the wave that doubles the primitive cell. A point with * is interpolated, which is least sure for the lowest branches, and can make a real mode imaginary. On a superlattice under 10 Å across, a low mode with * can be off by half or more, as one was in our test of HfVGe.", "The remaining notes are on the crystal's structure and ground state.", "r²SCAN can give a metal moments that are too large, or that the real one lacks, and can choose the wrong order."], "caution": "The crystal's structure or ground state is in some doubt; see the notes after the results.", "structure": {"cell": {"a": 2.475, "c": 7.004}, "sites": [["Ni", "1a", 0, 0, 0], ["Ni", "2h", 0.5, 0.5, 0.2427], ["Cu", "1b", 0, 0, 0.5]], "relaxed_in": "r²SCAN", "starting_structure": "a calculated one from the Alexandria database"}, "values": {"has_imaginary_modes": false, "highest_frequency_cm-1": 303, "optical_frequencies_at_gamma_cm-1": [149, 149, 155, 155, 217, 218, 218, 224, 297], "frequencies_at_zone_boundary_cm-1": {"Z": [80, 80, 91, 91, 118, 128, 185, 185, 212, 212, 268, 289], "X": [125, 135, 151, 151, 157, 166, 204, 210, 259, 261, 294, 303], "R": [126, 152, 157, 162, 167, 173, 174, 180, 273, 280, 283, 297], "M": [189, 210, 210, 224, 230, 234, 251, 251, 252, 252, 292, 292], "A": [190, 223, 223, 223, 227, 227, 234, 239, 274, 274, 285, 285]}, "dispersion_cm-1": {"(ζ, 0, 0)": {"ζ = 0": [0, 0, 0, 149, 149, 155, 155, 217, 218, 218, 224, 297], "ζ = 1/8*": [42, 64, 99, 147, 149, 154, 154, 214, 222, 232, 242, 291], "ζ = 1/4": [82, 121, 144, 148, 148, 153, 180, 203, 243, 257, 270, 277], "ζ = 3/8*": [115, 139, 144, 150, 152, 168, 186, 235, 241, 260, 287, 294], "ζ = 1/2": [125, 135, 151, 151, 157, 166, 204, 210, 259, 261, 294, 303]}, "(ζ, ζ, 0)": {"ζ = 0": [0, 0, 0, 149, 149, 155, 155, 217, 218, 218, 224, 297], "ζ = 1/8*": [80, 87, 126, 137, 141, 167, 175, 213, 230, 239, 247, 285], "ζ = 1/4": [148, 149, 150, 157, 206, 210, 211, 227, 251, 257, 266, 267], "ζ = 3/8*": [178, 197, 199, 208, 212, 232, 240, 240, 260, 263, 280, 282], "ζ = 1/2": [189, 210, 210, 224, 230, 234, 251, 251, 252, 252, 292, 292]}, "(0, 0, ζ)": {"ζ = 0": [0, 0, 0, 149, 149, 155, 155, 217, 218, 218, 224, 297], "ζ = 1/8*": [22, 22, 32, 137, 137, 165, 165, 200, 217, 217, 239, 296], "ζ = 1/4*": [44, 44, 63, 122, 122, 175, 175, 177, 215, 215, 253, 294], "ζ = 3/8*": [65, 65, 94, 105, 105, 151, 182, 182, 213, 213, 264, 291], "ζ = 1/2": [80, 80, 91, 91, 118, 128, 185, 185, 212, 212, 268, 289]}}, "density_of_states": {"bin_width_cm-1": 20, "percent_of_modes": [0, 0, 1, 1, 2, 3, 6, 9, 12, 12, 13, 10, 8, 15, 8, 0]}, "mean_frequency_cm-1": 205, "mean_frequency_by_element_cm-1": {"Ni": 210, "Cu": 190}, "debye_temperature_of_the_mean_frequency_K": 393, "widest_gap_cm-1": 0, "zero_point_energy_meV_per_atom": 38.1, "vibrational_free_energy_meV_per_atom": {"50 K": 38, "100 K": 36, "200 K": 23, "298 K": -1, "600 K": -115, "1000 K": -326}, "vibrational_entropy_J_per_K_mol_atoms": {"50 K": 1.2, "100 K": 6.7, "200 K": 18.6, "298 K": 27.4, "600 K": 44.1, "1000 K": 56.6}, "isochoric_heat_capacity_J_per_K_mol_atoms": {"50 K": 3.6, "100 K": 12.9, "200 K": 20.7, "298 K": 22.9, "600 K": 24.4, "1000 K": 24.8}, "isochoric_specific_heat_at_298_K_J_per_g_K": 0.382, "mean_on_site_force_constant_N_per_m": {"Ni": 163, "Cu": 146}, "rms_displacement_along_one_axis_at_298_K_Å": {"Ni": 0.066, "Cu": 0.069}, "rms_displacement_along_one_axis_at_0_K_Å": {"Ni": 0.039, "Cu": 0.039}, "rms_displacement_by_axis_at_298_K_Å": {"Ni": {"c": 0.066, "perpendicular to c": 0.066}, "Cu": {"c": 0.069, "perpendicular to c": 0.069}}}, "ground_state": {"method": "r²SCAN", "program": "dft", "energy_above_hull_meV_per_atom": 32, "magnetic_order": "antiferromagnetic", "kind_of_order_is_decided_in_this_method": false}, "notes_on_the_results": {"notes": ["The zone's boundary is listed only where a wave doubles the cell. The softest mode there has 100% of its kinetic energy on Ni, and moves the atoms mostly perpendicular to c. Ni moves furthest.", "The spectrum has no gap wider than 6 cm⁻¹.", "The forces are those of its calculated antiferromagnetic order at 0 K.", "The remaining notes are on the crystal's structure and ground state.", "Another structure of this formula, one from Alexandria in space group R-3m, lies 6 meV per atom below the crystal.", "The magnetic order is undecided, since the lowest states are too close to rank with confidence."]}, "run_times": {"this_property": ["r²SCAN single point, 30 runs (spin-polarised): from 27 s (8 atoms, 1,600 k-points) to 20 min (32 atoms, 400 k-points) on 16 vCPUs (AMD EPYC), summing to 3.6 h.", "phonopy, phonon spectrum and thermal properties from given force constants (4 atoms): 2 s on 4 vCPUs (Intel Xeon).", "phonopy, phonon density of states from given force constants (4 atoms): 2 s on 4 vCPUs (Intel Xeon).", "phonopy, phonon dispersion from given force constants (4 atoms): 2 s on 4 vCPUs (Intel Xeon).", "Together these used 58 vCPU-hours."]}}